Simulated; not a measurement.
{"film": "amorphous In₂O₃", "guest": "Ta", "charge": "+5", "method": "Plane-wave PAW DFT in our DFT code, at Γ, in fixed periodic cells with one added atom of the guest. Many starts were proposed by a learned potential, and r²SCAN found every structure here, with a cutoff of 330 eV, coarse grids and a held total spin. Energies are single points at those structures, with a free spin and the program's search for lower electronic states, in r²SCAN, r²SCAN+rVV10 and PBEsol at 570 eV, and in HSE06 and DD-PBE0 at 510 eV. (The cutoffs are smooth, and the program's warnings quote their upper ends, 10% higher.) Another method may prefer another site, spin or path than r²SCAN's. DD-PBE0 is PBE0 with 1/ε∞ of exact exchange, here 0.23. A full shell with a wide gap was tested for a magnetic state only in r²SCAN. There is no spin–orbit coupling, and no thermal or zero-point term. A cell's highest filled and lowest empty Kohn–Sham levels are given where they lie at the guest, shifted for its images, which can put them outside the gap.", "cells": "The film is modelled by 6 periodic cells, with no surface, which were chosen from 8 for a low energy and a wide gap. First the learned potential PET-MAD-S 1.6 quenched them from the melt at a median rate of about 60 K/ps, with springs to keep hot anions from pairing. r²SCAN, in an earlier build of our DFT code, then aged each by keeping whichever of over 100 local disturbances lowered it, and r²SCAN+rVV10 relaxed it to zero stress. This record uses 2 of them.", "check_against_measurements": "This film and charge haven't been checked. In the method's main check, which it missed, singly charged ions' barriers in SiO₂ and As₂Se₃ were about a quarter too low. Six looser comparisons were from 56% too low to 31% too high, and four disputed or doubtful measurements were missed by factors of 2 to 9.", "known_errors": "Cells' barriers scatter by a median 21% of their mean. A missed chain leaves a barrier too high, and a missed site too low. Searched twice as hard from another seed, 11 barriers under 2.8 eV moved by a mean of 7% (37% at worst). Higher ones are usually too high: 11 moved by a mean of 12% (39% at worst), mostly downwards. The RPA, at r²SCAN's structures, differed from 113 full shells' barriers by a mean of 4%, and VASP's r²SCAN from 14 barriers by 1%. In cells four times as large, 9 barriers at charge +1 moved by a mean of 1.4%, and 3 other saddles weren't found again. Real films have rarer and deeper traps, and other defects, than a few small cells do.", "film_alone": {"atoms_in_a_cell": {"In": 42, "O": 63}, "density_g_per_cm3": 7.13, "r²SCAN_permittivity_at_Γ_as_a_median_of_three_cells": {"static": 15.25, "optical": 4.4}, "gap_at_Γ_eV": {"r²SCAN": 1.14, "r²SCAN+rVV10": 1.1, "PBEsol": 0.56, "HSE06": 2.1, "DD-PBE0": 2.64}}, "definitions": "A cell's barrier is the highest top on the lowest chain of hops found that takes the guest from its lowest site to a site at least 10 Å away, and counts from the lowest site. The search, in r²SCAN, pulled the guest from the low sites in many directions, ran elastic bands between some of them, converged the saddles that mattered, and relaxed to both sides of each. The other methods were run only at the first site and r²SCAN's one or two highest tops, so they can miss their own highest. It's that atom's own barrier, with no field and no other defect. The charge is the whole cell's, and the barrier has no correction for its images. The film's strain energy is that of its atoms as they stand, with the guest taken away, over the untouched film. Its lasting change compares the last site with the first, each emptied and relaxed. Two of the film's atoms count as bonded up to 0.33 Å over their covalent radii's sum, unless both are Si, Ge, B or P and they share two or more N, O or C neighbours. A bond is listed as broken or made only if their distance also changes by over 0.5 Å, and a metal's contacts with metals, Si or Ge aren't listed.", "this_charge's_mean_energy_over_the_stablest_at_mid-gap_eV": {"r²SCAN": 0.0, "HSE06": 0.0}, "mean_barrier_eV": {"r²SCAN": 7.57, "r²SCAN+rVV10": 7.59, "PBEsol": 6.98, "HSE06": 7.37, "DD-PBE0": 7.4}, "methods_spread_percent_of_r²SCAN's": 8, "methods_agree_on_the_cells'_order": true, "rates": {"about": "log₁₀ of the rate a second of such a move, from each method's mean barrier, with an assumed prefactor of 10¹³ a second, no field, and the film and the charge unchanged. An error of 0.2 eV is 1.5 powers of ten at 400 °C.", "100 °C": {"r²SCAN": -89.2, "r²SCAN+rVV10": -89.5, "PBEsol": -81.3, "HSE06": -86.5, "DD-PBE0": -86.9, "r²SCAN's_slowest_and_fastest_cells": [-91.3, -87.2]}, "400 °C": {"r²SCAN": -43.7, "r²SCAN+rVV10": -43.8, "PBEsol": -39.3, "HSE06": -42.2, "DD-PBE0": -42.4, "r²SCAN's_slowest_and_fastest_cells": [-44.8, -42.5]}}, "by_cell": {"cell 1": {"search": "229 pulls and 11 bands met 228 sites and 4 converged saddles, in 13,940 force calls, of which the last 5,208 gained little or nothing.", "barrier_eV": {"r²SCAN": 7.72, "r²SCAN+rVV10": 7.75, "PBEsol": 7.18, "HSE06": 7.49, "DD-PBE0": 7.52}, "r²SCAN": {"lowest_site": {"film's_bonds_changed": {"broken": {"In–O": 42}, "made": {"In–O": 38}}, "neighbours_Å": "O 1.88, O 1.90, O 1.95, O 2.01, O 2.13, O 2.15", "guest's_Bader_charge_e": 3.03, "cell's_moment_μB": 0, "film's_strain_energy_eV": 10.34, "atoms_within_3.6_Å_of_the_guest_xyz": "O -0.85 -1.68 0.06; O 1.71 -0.56 0.61; O -0.53 0.59 1.78; O 0.75 -0.41 -1.82; O -1.99 0.56 -0.54; O 0.41 1.98 -0.74; In -1.42 2.11 -1.86; In 2.78 -1.05 -1.25; In -1.00 2.64 1.95; In 2.11 -0.99 2.60; In -0.17 -3.29 -1.19; In -3.31 0.30 1.19"}, "highest_top": {"distance_from_the_lowest_site_Å": 8.6, "film's_bonds_changed_since_then": {"broken": {"In–O": 46}, "made": {"In–O": 44}}, "neighbours_Å": "O 1.85, O 1.86, O 1.87, O 2.00, O 2.63, O 2.71, O 2.93", "guest's_Bader_charge_e": 2.8, "cell's_moment_μB": 0, "film's_strain_energy_eV": 12.88, "atoms_within_3.6_Å_of_the_guest_xyz": "O -1.64 -0.36 -0.76; O -0.36 0.65 1.71; O 0.98 1.30 -0.92; O 1.56 -1.26 0.00; O -0.07 -1.80 -1.91; O -0.72 -2.12 1.53; In 0.21 0.00 -2.85; In 0.37 2.84 0.47; O -1.56 2.48 -0.06; In 1.26 -1.73 2.02; In -2.81 0.79 0.45; O 2.68 -0.18 2.18"}, "hops": [{"top_eV": 4.64, "top_is": "the highest point of a pull or a band, as no saddle converged", "neighbours_at_the_top_Å": "O 1.84, O 1.89, O 1.90, O 1.92, O 2.17", "next_site_eV": 1.61, "neighbours_there_Å": "O 1.93, O 1.96, O 1.98, O 1.99, O 2.02, O 2.06", "guest_moves_Å": 0.3, "film's_largest_move_Å": 1.9}, {"top_eV": 5.26, "top_is": "the highest point of a pull or a band, as no saddle converged", "neighbours_at_the_top_Å": "O 1.87, O 1.89, O 1.98, O 2.29, O 2.31, O 2.31, O 2.65", "next_site_eV": 1.43, "neighbours_there_Å": "O 1.93, O 1.96, O 2.00, O 2.04, O 2.07, O 2.17, O 2.37", "guest_moves_Å": 0.2, "film's_largest_move_Å": 1.1}, {"top_eV": 5.45, "neighbours_at_the_top_Å": "O 1.83, O 1.84, O 1.84, O 1.93, O 2.91", "next_site_eV": 1.29, "neighbours_there_Å": "O 1.91, O 1.92, O 1.92, O 2.05, O 2.06, O 2.13", "guest_moves_Å": 3.0, "film's_largest_move_Å": 2.8, "lesser_sites_passed": 6}, {"top_eV": 6.15, "top_is": "the highest point of a pull or a band, as no saddle converged", "neighbours_at_the_top_Å": "O 1.85, O 1.86, O 1.86, O 1.89, O 2.85", "next_site_eV": 2.45, "neighbours_there_Å": "O 1.85, O 1.90, O 1.92, O 1.99, O 2.16, O 2.22", "guest_moves_Å": 3.5, "film's_largest_move_Å": 2.0, "lesser_sites_passed": 3}, {"top_eV": 7.72, "top_is": "the highest point of a pull or a band, as no saddle converged", "neighbours_at_the_top_Å": "O 1.85, O 1.86, O 1.87, O 2.00, O 2.63, O 2.71, O 2.93", "next_site_eV": 2.86, "neighbours_there_Å": "O 1.91, O 1.93, O 1.95, O 1.97, O 2.03, O 2.25", "guest_moves_Å": 3.3, "film's_largest_move_Å": 2.8, "lesser_sites_passed": 1}, {"top_eV": 6.02, "top_is": "the highest point of a pull or a band, as no saddle converged", "neighbours_at_the_top_Å": "O 1.83, O 1.84, O 1.88, O 1.91, O 2.51", "next_site_eV": 1.98, "neighbours_there_Å": "O 1.91, O 1.91, O 1.99, O 2.01, O 2.12, O 2.13", "guest_moves_Å": 2.3, "film's_largest_move_Å": 2.2, "lesser_sites_passed": 1}], "film's_bonds_changed_at_the_end": {"broken": {"In–O": 48}, "made": {"In–O": 47}}, "lasting_change_in_the_film_eV": -3.74}}, "cell 2": {"search": "139 pulls and 6 bands met 164 sites and 8 converged saddles, in 8,852 force calls, of which the last 6,085 gained little or nothing.", "barrier_eV": {"r²SCAN": 7.42, "r²SCAN+rVV10": 7.43, "PBEsol": 6.78, "HSE06": 7.25, "DD-PBE0": 7.28}, "r²SCAN": {"lowest_site": {"film's_bonds_changed": {"broken": {"In–O": 10}, "made": {"In–O": 6}}, "neighbours_Å": "O 1.85, O 1.99, O 2.00, O 2.03, O 2.10, O 2.12", "guest's_Bader_charge_e": 2.99, "cell's_moment_μB": 0, "film's_strain_energy_eV": 8.69, "atoms_within_3.6_Å_of_the_guest_xyz": "O -0.39 -1.65 0.74; O 0.57 0.00 -1.91; O -1.13 0.87 1.40; O -1.79 -0.07 -0.96; O 1.12 1.61 0.74; O 2.00 -0.69 0.18; In 0.37 1.44 2.77; O -0.20 2.63 -1.73; In -2.26 -2.28 -0.39; In -1.92 1.58 -2.29; In 3.25 1.12 0.28; In 0.33 3.52 0.12; In -0.34 -1.29 -3.28"}, "highest_top": {"distance_from_the_lowest_site_Å": 10.0, "film's_bonds_changed_since_then": {"broken": {"In–O": 43}, "made": {"In–O": 43}}, "neighbours_Å": "O 1.86, O 1.92, O 1.95, O 1.96, O 2.09, O 2.94", "guest's_Bader_charge_e": 2.88, "cell's_moment_μB": 0, "film's_strain_energy_eV": 13.65, "atoms_within_3.6_Å_of_the_guest_xyz": "O 1.06 1.40 0.62; O 0.52 -1.06 1.51; O -1.70 0.19 0.94; O 0.92 0.22 -1.71; O -1.39 -0.52 -1.47; In -0.60 0.40 2.71; In 0.38 2.38 -1.62; O -1.09 2.73 -0.17; O 0.52 -3.00 -0.37; In -0.11 -1.66 -2.75; In -0.51 -2.88 1.50"}, "hops": [{"top_eV": 3.55, "top_is": "the highest point of a pull or a band, as no saddle converged", "neighbours_at_the_top_Å": "O 1.88, O 1.88, O 1.91, O 1.98, O 2.17, O 2.95", "next_site_eV": 1.82, "neighbours_there_Å": "O 1.92, O 1.93, O 1.96, O 2.05, O 2.08, O 2.14", "guest_moves_Å": 2.6, "film's_largest_move_Å": 1.8}, {"top_eV": 4.93, "top_is": "the highest point of a pull or a band, as no saddle converged", "neighbours_at_the_top_Å": "O 1.85, O 1.91, O 1.96, O 1.99, O 2.09, O 2.65", "next_site_eV": 1.0, "neighbours_there_Å": "O 1.82, O 1.97, O 1.99, O 2.04, O 2.06, O 2.50, O 2.95", "guest_moves_Å": 2.8, "film's_largest_move_Å": 3.1, "lesser_sites_passed": 4}, {"top_eV": 2.03, "neighbours_at_the_top_Å": "O 1.83, O 1.84, O 1.91, O 1.93, O 2.80", "next_site_eV": 0.28, "neighbours_there_Å": "O 1.86, O 1.89, O 1.92, O 2.03, O 2.12, O 2.35", "guest_moves_Å": 1.5, "film's_largest_move_Å": 1.4, "lesser_sites_passed": 3}, {"top_eV": 6.15, "top_is": "the highest point of a pull or a band, as no saddle converged", "neighbours_at_the_top_Å": "O 1.89, O 1.92, O 1.96, O 2.11, O 2.13, O 2.34", "next_site_eV": 2.44, "neighbours_there_Å": "O 1.93, O 1.96, O 1.98, O 2.02, O 2.08, O 2.13", "guest_moves_Å": 2.6, "film's_largest_move_Å": 1.9, "lesser_sites_passed": 5}, {"top_eV": 6.7, "top_is": "the highest point of a pull or a band, as no saddle converged", "neighbours_at_the_top_Å": "O 1.88, O 1.90, O 1.91, O 1.92, O 2.12, O 2.73", "next_site_eV": 5.65, "neighbours_there_Å": "O 1.93, O 1.98, O 2.02, O 2.02, O 2.03, O 2.03", "guest_moves_Å": 2.2, "film's_largest_move_Å": 1.7}, {"top_eV": 7.42, "top_is": "the highest point of a pull or a band, as no saddle converged", "neighbours_at_the_top_Å": "O 1.86, O 1.92, O 1.95, O 1.96, O 2.09, O 2.94", "next_site_eV": 5.61, "neighbours_there_Å": "O 1.89, O 1.94, O 1.94, O 1.98, O 2.03, O 2.32", "guest_moves_Å": 1.5, "film's_largest_move_Å": 1.9}], "film's_bonds_changed_at_the_end": {"broken": {"In–O": 45}, "made": {"In–O": 45}}, "lasting_change_in_the_film_eV": 2.13}}}, "doubts": ["Some of these results are doubtful; see the notes after them."], "notes_on_the_results": {"doubts": ["The highest top in cell 1 is the highest point of a pull or a band, as no saddle converged, so it's rough, and more often too high than too low.", "The highest top in cell 2 is the highest point of a pull or a band, as no saddle converged, so it's rough, and more often too high than too low.", "In cell 2 the guest leaves the film damaged, so a lower way probably exists, which may be a collective one."]}, "run_times": ["further relaxations at one charge, in r²SCAN at the searches' cutoff, in our DFT code, 2 runs (106 atoms): 83 to 99 s each on one H100.", "a stretch of the search for hops, in r²SCAN at the searches' cutoff, in our DFT code, 4 runs (106 atoms): 414 to 1,147 s each on one H100.", "searches for saddles and their ends with a learned potential, and not DFT, 4 runs (106 atoms): 376 to 710 s each on one shared H100.", "single points in r²SCAN, with the search for lower states, in our DFT code, 8 runs (105 to 106 atoms): 122 to 765 s each on 8 vCPUs (AMD EPYC 9755).", "single points in r²SCAN, then r²SCAN+rVV10, then PBEsol, with the search for lower states, in our DFT code, 4 runs (106 atoms): 194 to 216 s each on 8 vCPUs (AMD EPYC 9755).", "single points in HSE06, then DD-PBE0, with the search for lower states, in our DFT code, 4 runs (106 atoms): 28 to 33 s each on one H100.", "relaxations of the film with the guest taken out, in r²SCAN at the searches' cutoff, in our DFT code, 2 runs (105 atoms): 631 to 702 s each on 4 vCPUs (AMD EPYC 9755).", "bands that could complete a lower chain, in r²SCAN at the searches' cutoff, in our DFT code (106 atoms): 36 s on one H100."]}